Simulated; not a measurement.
{"material": "amorphous In₇₃Zn₂₇ oxide", "family": "amorphous oxide semiconductors", "design": {"base": "In", "second": "Zn", "second_percent": 27, "third": null, "third_percent": 0, "fourth": null, "fourth_percent": 0}, "nominal_atomic_percent": {"In": 30.87, "O": 57.72, "Zn": 11.42}, "method": "One cell of this glass, which learned potentials quenched from the melt and DFT then relaxed. One cell's values scatter about the glass's. Springs kept the hot anions from pairing. So fast a quench leaves more disorder than a real glass has, and the composition may really crystallise or unmix. VASP then calculated the cells in r²SCAN+rVV10 at one k-point, without spin. A cell counts as relaxed if no force is over 0.15 eV/Å. A learned potential proposes how the ions follow a strain or a field, and directions in which it slides are pinned. That can leave one cell's modulus a fifth too high. The moduli are Voigt's averages, an upper bound. Neighbours are counted within 1.32 times the cation's usual distance to its three nearest anions, and their means are over the cations. The mean bond length averages each kind of bond's median. The formation energy is from the elements' crystals and molecules, whose runs had their own cutoff and k-meshes, with no correction. The electrons' responses are plain r²SCAN's. The spectrum is of independent electrons on a finer mesh, with the empty bands raised by HSE06's shift. Tauc's line is fitted where α is 30,000 to 200,000 per cm, and no gap is given where it ends well below the cells' lowest transitions. The index is at 633 nm, from ε∞ in a finite field, with that spectrum's dispersion.", "check_against_measurements": {"summary": "Against measurements on dense films and bulk glasses of oxides and oxynitrides, this method's mean error, and its root-mean-square error in a change, were: density 1% low and 5% (45 cases); Young's modulus 18% low and 21% (29 cases); index 1% high and 3% (34 cases); dielectric constant κ 3% low and 37% (76 cases); Tauc gap 13% low and 23% (31 cases, and 1 with no value). Over amorphous materials of all sorts, they were 1% high and 2% for 50 bond lengths, and 1% high and 13% for 53 coordination numbers. No formation energy or thermal conductivity was compared.", "properties": {"density": {"bar": "met", "least_change_taken_as_resolved": "12%"}, "Young's modulus": {"bar": "missed, with an error in a change of 21% (23% among films), against a bar of 11% and 64% for predicting no change", "least_change_taken_as_resolved": "26%"}, "refractive index": {"bar": "missed, with an error in a change of 4.1% among films, against a bar of 3.5% and 19% for predicting no change", "least_change_taken_as_resolved": "7%"}, "dielectric constant κ": {"bar": "missed, with an error in a change of 37% (45% among films), against a bar of 15% and 90% for predicting no change", "least_change_taken_as_resolved": "57%"}, "mean bond length": {"bar": "missed, with an error in a change of 2.7% among films, against a bar of 2% and 22% for predicting no change", "least_change_taken_as_resolved": "4%"}, "mean coordination number": {"bar": "missed, with an error in a change of 13% (15% among films), against a bar of 10% and 69% for predicting no change", "least_change_taken_as_resolved": "17%"}}}, "atoms_in_the_cell": {"In": 30, "O": 56, "Zn": 11}, "density_g_per_cm3": 6.758, "youngs_modulus_gpa": 95.6, "mean_coordination": 5.244, "mean_bond_length_angstrom": 2.118, "formation_energy_ev_per_atom": -1.719, "bulk_modulus_gpa": 103.965, "shear_modulus_gpa": 35.493, "failures": [], "structure_from_the_learned_potential": {"cubic_cell_side_angstrom": 10.791, "positions_angstrom": {"In": [[1.301, 2.902, 9.612], [0.532, 5.263, 1.075], [2.394, 10.665, 10.317], [9.747, 8.674, 5.951], [8.479, 5.58, 6.303], [2.693, 8.968, 7.032], [5.896, 3.166, 1.419], [4.342, 10.695, 4.471], [1.304, 4.514, 6.646], [2.545, 6.903, 4.07], [10.353, 1.379, 1.436], [6.074, 5.398, 9.006], [7.845, 8.169, 8.498], [5.066, 8.336, 10.234], [3.584, 3.335, 4.16], [7.97, 0.934, 4.079], [3.138, 1.386, 6.908], [0.448, 3.596, 3.883], [2.949, 6.109, 9.19], [5.469, 10.65, 1.635], [6.601, 0.189, 7.491], [9.897, 8.755, 0.498], [8.473, 3.851, 2.804], [9.29, 2.488, 7.032], [0.608, 0.427, 4.632], [1.89, 9.104, 2.213], [6.181, 5.643, 3.927], [8.328, 3.143, 9.753], [10.774, 10.611, 8.364], [6.079, 3.139, 6.318]], "O": [[4.54, 1.904, 5.356], [9.058, 7.07, 4.919], [10.53, 0.898, 6.585], [6.952, 5.155, 1.981], [6.289, 3.679, 10.199], [5.062, 9.916, 6.349], [2.037, 4.905, 4.687], [4.502, 6.262, 10.636], [6.465, 9.705, 9.265], [8.869, 7.813, 2.079], [10.169, 6.609, 10.728], [3.561, 8.094, 8.762], [6.452, 6.719, 7.105], [3.131, 1.901, 10.506], [1.959, 6.573, 1.955], [3.391, 7.383, 5.891], [9.72, 2.087, 3.538], [7.077, 6.923, 9.977], [10.195, 4.083, 5.878], [1.05, 0.253, 2.556], [7.525, 4.069, 7.693], [4.31, 4.936, 8.063], [10.164, 3.532, 8.754], [9.363, 10.097, 4.345], [9.283, 6.91, 7.656], [0.839, 8.185, 3.883], [9.102, 3.088, 0.866], [1.787, 2.289, 4.753], [5.141, 1.748, 7.881], [1.037, 3.08, 1.785], [7.613, 4.42, 4.804], [7.544, 1.617, 6.035], [6.172, 1.254, 0.302], [1.13, 9.138, 0.3], [3.583, 8.985, 3.399], [2.118, 2.974, 7.7], [0.546, 8.965, 7.176], [3.865, 9.716, 0.583], [6.452, 10.362, 3.52], [2.298, 10.755, 8.271], [2.468, 10.589, 5.568], [6.189, 8.546, 1.281], [6.486, 7.701, 4.188], [9.329, 9.429, 9.389], [8.215, 1.286, 8.727], [3.991, 3.744, 2.103], [8.929, 10.64, 1.108], [0.464, 1.029, 10.146], [4.375, 6.277, 3.108], [1.34, 6.123, 7.868], [4.921, 4.58, 5.296], [1.888, 4.727, 10.395], [7.834, 9.349, 6.736], [4.062, 1.068, 2.68], [10.178, 5.122, 2.864], [6.916, 2.447, 3.032]], "Zn": [[2.748, 2.111, 1.684], [7.833, 0.074, 10.306], [10.586, 6.4, 8.922], [4.571, 6.097, 6.558], [5.116, 8.041, 2.781], [4.951, 2.07, 9.736], [6.183, 8.373, 5.97], [10.17, 7.022, 3.37], [7.445, 6.863, 1.09], [7.919, 8.868, 3.423], [3.615, 5.602, 1.427]]}}, "structure_relaxed_by_dft": {"cubic_cell_side_angstrom": 10.753, "positions_angstrom": {"In": [[1.354, 2.936, 9.623], [0.501, 5.241, 1.094], [2.383, 10.621, 10.268], [9.751, 8.628, 5.915], [8.434, 5.587, 6.253], [2.674, 8.966, 7.009], [5.851, 3.14, 1.422], [4.352, 10.641, 4.455], [1.384, 4.547, 6.605], [2.541, 6.897, 4.047], [10.316, 1.368, 1.422], [6.001, 5.389, 8.989], [7.857, 8.125, 8.46], [5.06, 8.335, 10.189], [3.589, 3.306, 4.117], [7.959, 0.913, 4.073], [3.126, 1.398, 6.872], [0.449, 3.584, 3.888], [2.886, 6.163, 9.163], [5.488, 10.612, 1.624], [6.608, 0.19, 7.457], [9.866, 8.657, 0.454], [8.434, 3.824, 2.808], [9.264, 2.549, 7.011], [0.616, 0.416, 4.612], [1.891, 9.075, 2.194], [6.131, 5.614, 3.905], [8.274, 3.151, 9.741], [10.699, 10.634, 8.333], [6.065, 3.127, 6.291]], "O": [[4.543, 1.89, 5.33], [8.971, 7.081, 4.862], [10.519, 0.981, 6.563], [6.918, 5.115, 1.973], [6.239, 3.676, 10.165], [5.046, 9.875, 6.344], [2.043, 4.895, 4.631], [4.483, 6.279, 10.58], [6.462, 9.684, 9.22], [8.852, 7.768, 2.06], [10.051, 6.49, 10.686], [3.522, 8.132, 8.753], [6.42, 6.681, 7.076], [3.135, 1.887, 10.488], [1.904, 6.602, 1.946], [3.305, 7.333, 5.906], [9.699, 2.075, 3.534], [7.066, 6.889, 9.928], [10.188, 4.12, 5.873], [1.127, 0.303, 2.51], [7.519, 4.047, 7.67], [4.23, 4.937, 8.043], [10.139, 3.728, 8.825], [9.379, 10.079, 4.332], [9.274, 6.845, 7.631], [0.827, 8.202, 3.913], [9.054, 3.069, 0.881], [1.802, 2.275, 4.742], [5.152, 1.75, 7.849], [1.019, 3.084, 1.773], [7.572, 4.388, 4.79], [7.532, 1.612, 6.02], [6.189, 1.248, 0.287], [1.119, 9.099, 0.285], [3.577, 8.935, 3.39], [2.073, 2.958, 7.679], [0.544, 9.01, 7.138], [3.848, 9.689, 0.6], [6.446, 10.303, 3.525], [2.288, 0.001, 8.236], [2.472, 10.551, 5.529], [6.201, 8.532, 1.256], [6.422, 7.657, 4.165], [9.289, 9.417, 9.356], [8.294, 1.305, 8.698], [3.948, 3.713, 2.071], [8.926, 10.574, 1.125], [0.461, 1.075, 10.112], [4.332, 6.233, 3.057], [1.262, 6.079, 7.901], [4.887, 4.56, 5.283], [1.957, 4.75, 10.44], [7.835, 9.313, 6.701], [4.093, 1.072, 2.677], [10.125, 5.102, 2.888], [6.887, 2.41, 3.024]], "Zn": [[2.693, 2.026, 1.712], [7.843, 0.064, 10.274], [10.352, 5.876, 8.894], [4.543, 6.083, 6.526], [5.092, 7.988, 2.714], [4.935, 2.063, 9.699], [6.174, 8.346, 5.943], [10.158, 7.003, 3.355], [7.455, 6.793, 1.066], [7.896, 8.796, 3.412], [3.543, 5.554, 1.368]]}}, "run_times": ["melt and quench on the learned potential PET-MAD-S 1.6, 6 runs (97 to 99 atoms): 2,099 to 8,971 s each on 16 vCPUs (AMD EPYC, Intel Xeon).", "r²SCAN+rVV10 relaxation in VASP, 6 runs (97 to 99 atoms): 726 to 2,970 s each on 16 vCPUs (AMD EPYC).", "r²SCAN response to a field in VASP, 4 runs (97 atoms): 1,786 to 3,542 s each on 16 vCPUs (AMD EPYC).", "r²SCAN+rVV10 force constants in VASP, 4 runs (97 atoms): 1,324 to 1,796 s each on 16 vCPUs (AMD EPYC, Intel Xeon).", "r²SCAN+rVV10 elastic constants in VASP, 6 runs (97 to 99 atoms): 2,169 to 3,162 s each on 16 vCPUs (AMD EPYC, Intel Xeon).", "HSE06 levels in VASP, 4 runs (97 atoms): 224 to 611 s each on 16 vCPUs (AMD EPYC, Intel Xeon).", "r²SCAN optical spectrum in VASP, 4 runs (97 atoms): 1,102 to 2,479 s each on 16 vCPUs (AMD EPYC, Intel Xeon)."]}